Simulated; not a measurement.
{"formula": "CoAuZn5", "space_group": "P4/mmm", "property": "plasma frequency and Fermi velocity", "method": {"name": "r²SCAN", "program": "The DFT code and BoltzTraP2 26.3.1", "known_error": "In our tests on 28 metals, its plasma frequencies missed the measured ones by 13% in the median and were mostly too high, most of all in the magnets Fe and FeSn, at 1.7 and 2.6 times the measured."}, "notes": ["BoltzTraP2 interpolated the bands from 1634 irreducible k-points. The sums over the Fermi surface are at 300 K, without spin–orbit coupling. The plasma frequency is Drude's, unscreened. All electrons are taken to have one mean free path λ, which isn't calculated. Correlations that make electrons heavier are left out.", "These are the figures of the magnetic order that is given, and can change much with that order.", "The remaining notes are on the crystal's structure and ground state.", "r²SCAN puts the magnetic metals Cr, Fe and Co too low in energy beside many of their compounds, so one that has been made can seem unstable, most of all where that element is among its competing phases.", "r²SCAN can give a metal moments that are too large, or that the real one lacks, and can choose the wrong order."], "structure": {"cell": {"a": 3.644, "c": 7.758}, "sites": [["Co", "1a", 0, 0, 0], ["Au", "1d", 0.5, 0.5, 0.5], ["Zn", "1c", 0.5, 0.5, 0], ["Zn", "4i", 0, 0.5, 0.251]], "relaxed_in": "r²SCAN", "starting_structure": "a calculated one from the Alexandria database"}, "values": {"plasma_frequency_eV": 5.05, "rms_fermi_velocity_1e5_m_per_s": 6.34, "resistivity_times_mean_free_path_1e-16_ohm_m2": 14.0, "lowest_plasma_frequency_eV": 3.47, "highest_plasma_frequency_eV": 5.68, "resistivity_times_mean_free_path_along_best_axis_1e-16_ohm_m2": 11.9, "resistivity_times_mean_free_path_along_worst_axis_1e-16_ohm_m2": 21.2}, "ground_state": {"method": "r²SCAN", "program": "dft", "energy_above_hull_meV_per_atom": 79, "magnetic_order": "antiferromagnetic"}, "notes_on_the_results": {"notes": ["The plasma frequency is 5.68 eV in the ab plane and 3.47 along c, with a root mean square of 5.05. On their own k-mesh, these sums have 0.36 states per eV and atom at the Fermi level.", "The resistivity times λ is 11.9 × 10⁻¹⁶ Ω m² in the ab plane and 21.2 along c, with a harmonic mean of 14.0."]}, "run_times": {"this_property": ["r²SCAN single point with band energies, 11 runs (14 atoms, 484 k-points, spin-polarised): from 22 s (bands at 45 k-points) to 61 s (bands at 320 k-points) on 16 vCPUs (AMD EPYC), summing to 8.6 min.", "BoltzTraP2, band interpolation and Boltzmann transport, 5 runs (14 atoms, 16 bands): from 9 s (45 irreducible k-points) to 30 s (1,634 irreducible k-points) on 4 vCPUs (AMD EPYC), summing to 75 s.", "Together these used 2.4 vCPU-hours."]}}